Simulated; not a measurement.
{"title": "H* + H* → H₂(g), at neighbouring atoms of two dimers in one row (Ge–H and Ge–H) on H-covered Ge(001)-2×1", "sort": "recombinative desorption", "process": "epitaxy on Ge from the vapour, or its doping, pretreatment or contamination", "equation": "H* + H* → H₂(g)", "surface": "H-covered Ge(001)-2×1: rows of dimers, eight to a cell. Each dangling bond bears H. The site is neighbouring atoms of two dimers in one row (Ge and Ge), which each bear H. In the equation, * marks a group on the surface.", "series": [{"series": "recombinative desorption, as the crystal changes (reaction: H* + H* → H₂(g); face: (001)-2×1; cover of the other sites: H; site: neighbouring atoms of two dimers in one row)", "what_changes": "the crystal", "here": "Ge, at neighbouring atoms of two dimers in one row (Ge–H and Ge–H)"}, {"series": "recombinative desorption, as the site changes (reaction: H* + H* → H₂(g); crystal: Ge; face: (001)-2×1; cover of the other sites: H)", "what_changes": "the site", "here": "at neighbouring atoms of two dimers in one row (Ge–H and Ge–H)"}, {"series": "recombinative desorption, as the cover of the other sites changes (reaction: H* + H* → H₂(g); crystal: Ge; face: (001)-2×1; at neighbouring atoms of two dimers in one row (Ge–H and Ge–H))", "what_changes": "the cover of the other sites", "here": "H"}, {"series": "recombinative desorption, as the reaction changes (crystal: Ge; face: (001)-2×1; cover of the other sites: H; site: neighbouring atoms of two dimers in one row)", "what_changes": "the reaction", "here": "H* + H* → H₂(g), at neighbouring atoms of two dimers in one row (Ge–H and Ge–H)"}, {"series": "recombinative desorption, as the crystal changes (reaction: H* + H* → H₂(g); face: (001)-2×1; cover of the other sites: H; strain: that of growth on Ge; at neighbouring atoms of two dimers in one row (Ge–H and Ge–H))", "what_changes": "the crystal", "here": "Ge"}, {"series": "recombinative desorption, as the site's atoms change (reaction: H* + H* → H₂(g); crystal: Ge; face: (001)-2×1; cover of the other sites: H; site: neighbouring atoms of two dimers in one row)", "what_changes": "the site's atoms", "here": "at neighbouring atoms of two dimers in one row (Ge–H and Ge–H)"}, {"series": "recombinative desorption, as the strain changes (reaction: H* + H* → H₂(g); crystal: Ge; face: (001)-2×1; cover of the other sites: H; at neighbouring atoms of two dimers in one row (Ge–H and Ge–H))", "what_changes": "the strain", "here": "none"}, {"series": "recombinative desorption, as the top layers change (reaction: H* + H* → H₂(g); crystal: Ge; face: (001)-2×1; cover of the other sites: H; site: neighbouring atoms of two dimers in one row)", "what_changes": "the top layers", "here": "the crystal's own, at neighbouring atoms of two dimers in one row (Ge–H and Ge–H)"}, {"series": "recombinative desorption, as a guest atom changes (reaction: H* + H* → H₂(g); crystal: Ge; face: (001)-2×1; cover of the other sites: H; at neighbouring atoms of two dimers in one row (Ge–H and Ge–H))", "what_changes": "a guest atom", "here": "none"}], "method": {"slab": "The slab has 7 atomic layers, and was built at the bulk's r²SCAN+rVV10 lattice constants. Its lowest two layers are held, as is the underside's ending of H. The top's reconstruction and cover were chosen, and weren't tested against others. For this record DFT relaxed all but the 64 held atoms of the slab's 160 (Ge₁₁₂H₄₈), in a periodic cell of 16.00 by 16.00 Å at 90° (2.56 nm²) that is 22.5 Å high.", "dft": "Plane-wave PAW DFT in our DFT code, with a cutoff of 510 eV (around which the plane waves fade out), the single k-point (0.25, 0.25), Gaussian smearing of 0.02 eV and a dipole correction. Each gas is one molecule in a box, at the same cutoff. Structures were converged on r²SCAN+rVV10's own forces, to 0.03 eV/Å unless a doubt says otherwise, by our optimiser, in which a learned potential only chooses the next point. Each energy is then a single point with a search for lower electronic states, magnetic ones included. The values in HSE06-D3(BJ), rev-vdW-DF2 and RPBE are such single points on r²SCAN+rVV10's structures, and not those methods' own minima or saddles. RPBE has no dispersion term, so can put a state that dispersion binds, as it does a large adsorbed molecule, far too high.", "search": "Paths were searched with the potential PET-MAD (PET-MAD-S 1.6, learned from r²SCAN without spin), with D3(BJ) added. From 1 choice of reacting atoms it relaxed 95 poses with the bonds half made, tried to climb from 1 of them to saddles, and drove the bonds from 10 other starts, and found 11 paths, repeats included. One of the lowest paths was then tried in DFT. Each saddle has a negative curvature in DFT, and was followed down on both sides. A lower path, or another reaction altogether, may exist.", "clusters": "A value “on a cluster” is the slab's in HSE06-D3(BJ), plus the named method's less HSE06-D3(BJ)'s on H16Ge9, which is cut from each structure around the reacting atoms, with H on its 12 cut bonds. A gas is its own cluster. Those runs are our DFT code's, all-electron and scalar-relativistic, with the functionals in x2c-TZVPPall with added diffuse functions, and with no counterpoise correction. Whatever the cluster leaves out, such as most of a molecule's binding by dispersion, stays the hybrid's. As a test of the cut, the change from r²SCAN+rVV10 to HSE06-D3(BJ) in the barrier differs by 0.02 eV between cluster and slab, or 1% of that value.", "zero_point_terms": "They are harmonic, from the vibrations of 11 atoms at and around the reacting bonds, with all the others held. Each is for r²SCAN+rVV10's own states, and needn't suit a method whose value is between others."}, "known_errors": ["This sort of step missed our check against measurements. Against 6 measured barriers to the desorption of H₂ from Si, Ge and diamond, and of HCl and HBr from Ge, with zero-point terms added and the lowest of our mechanisms for each, r²SCAN+rVV10 was off by 0.33 eV on average (15% of their mean size), and too high in 4. On the same structures the error was 0.34 eV (15%) in HSE06-D3(BJ), 0.43 eV (19%) in rev-vdW-DF2, 0.49 eV (21%) in RPBE. Of 8 differences over 0.3 eV between those cases, r²SCAN+rVV10 had the right sign in 8, and was off by 0.63 eV (39%) on average. Most of the references rest on desorption peaks with an assumed prefactor, and are uncertain by about 15%. The largest misses, on diamond, are each for one mechanism. ", "In 94 random steps of this kind, a second search with two to four times the tries found a path more than 0.1 eV lower, or one with no barrier, in 6, where barriers averaged 1.0 eV. Six slower ones hadn't ended, and neither search can find a mechanism that wasn't among its routes.", "On our structures, mostly of non-metals, VASP's single points repeated 133 of r²SCAN+rVV10's barriers to 0.008 eV on average (1% of their mean size), and 159 reaction energies to 0.012 eV (1%). A finer k-mesh moved such values by under 0.01 eV on average (under 1%), and by 0.17 eV at most.", "Energies are electronic ones, extrapolated to no smearing, with no zero-point, thermal or entropy terms and no spin–orbit coupling. They hold for this slab and coverage, and the slab's size wasn't varied for this case."], "reacting_bonds": {"site_and_mechanism": "the two groups join and leave", "bonds_to_form": ["H159–H160"], "bonds_to_break": ["Ge11–H159", "Ge15–H160"]}, "outcome": "One saddle was found on the path.", "values": [{"quantity": "barrier", "definition": "The energy of the saddle less that of the surface before the step.", "eV": {"r²SCAN+rVV10": 1.66, "HSE06-D3(BJ)": 1.72, "rev-vdW-DF2": 1.33, "RPBE": 1.4, "ωB97M-V on a cluster": 2.23}, "agreement": "The slab's 3 methods with dispersion span 0.39 eV, or 23% of r²SCAN+rVV10's value.", "zero_point_term_to_add_eV": {"r²SCAN+rVV10": -0.07}}, {"quantity": "reverse barrier", "definition": "The energy of the saddle less that of the path's end.", "eV": {"r²SCAN+rVV10": 0.05, "HSE06-D3(BJ)": 0.09, "rev-vdW-DF2": 0.03, "RPBE": 0.1, "ωB97M-V on a cluster": null}, "agreement": "The slab's 3 methods with dispersion span 0.06 eV.", "zero_point_term_to_add_eV": {"r²SCAN+rVV10": 0.02}}, {"quantity": "reaction energy", "definition": "The energy of the products apart less that of the surface before the step. It's negative where the step releases energy. The surface after is the lowest of 3 relaxed forms.", "eV": {"r²SCAN+rVV10": 1.65, "HSE06-D3(BJ)": 1.67, "rev-vdW-DF2": 1.18, "RPBE": 1.08, "ωB97M-V on a cluster": 1.8}, "agreement": "The slab's 3 methods with dispersion agree on the sign, and span 0.49 eV, or 30% of r²SCAN+rVV10's value. RPBE, without dispersion, has the same sign as r²SCAN+rVV10.", "zero_point_term_to_add_eV": {"r²SCAN+rVV10": -0.14}}, {"quantity": "reaction energy before anything leaves", "definition": "The energy of the path's end less that of the surface before the step.", "eV": {"r²SCAN+rVV10": 1.6, "HSE06-D3(BJ)": 1.63, "rev-vdW-DF2": 1.31, "RPBE": 1.3, "ωB97M-V on a cluster": null}, "agreement": "The slab's 3 methods with dispersion agree on the sign, and span 0.32 eV, or 20% of r²SCAN+rVV10's value. RPBE, without dispersion, has the same sign as r²SCAN+rVV10.", "zero_point_term_to_add_eV": {"r²SCAN+rVV10": -0.1}}, {"quantity": "desorption energy of what leaves", "definition": "The energy of the products apart less that of the path's end. It includes the surface's relaxation afterwards, and no barrier to it was searched for.", "eV": {"r²SCAN+rVV10": 0.05, "HSE06-D3(BJ)": 0.04, "rev-vdW-DF2": -0.13, "RPBE": -0.22, "ωB97M-V on a cluster": null}, "agreement": "The slab's 3 methods with dispersion disagree on the sign, and span 0.18 eV. RPBE, without dispersion, has the opposite sign to r²SCAN+rVV10.", "zero_point_term_to_add_eV": {"r²SCAN+rVV10": -0.04}}], "rate_constants": {"about": "log₁₀ of rates in s⁻¹ over one saddle at one site, by harmonic transition-state theory. Each takes its method's energies, and r²SCAN+rVV10's quantum vibrations of the atoms that the zero-point terms cover, with those under 50 cm⁻¹ raised to that. The spread is that of the methods with dispersion. It isn't the whole error, since tunnelling, other paths, anharmonic motion and the other atoms' entropy are left out. None is given where a barrier is too low for the theory, or from a molecule that the method binds by under 3kT. They haven't been checked against measurements, and aren't rates of growth or etching.", "tables": [{"of": "From the surface before the step over the saddle.", "rates": [{"celsius": 300, "log10_per_second": {"r²SCAN+rVV10": -0.9, "HSE06-D3(BJ)": -1.5, "rev-vdW-DF2": 1.9, "RPBE": 1.3, "ωB97M-V on a cluster": -5.9}, "spread_in_decades": 7.8}, {"celsius": 400, "log10_per_second": {"r²SCAN+rVV10": 1.2, "HSE06-D3(BJ)": 0.7, "rev-vdW-DF2": 3.6, "RPBE": 3.1, "ωB97M-V on a cluster": -3.1}, "spread_in_decades": 6.7}, {"celsius": 500, "log10_per_second": {"r²SCAN+rVV10": 2.8, "HSE06-D3(BJ)": 2.3, "rev-vdW-DF2": 4.9, "RPBE": 4.4, "ωB97M-V on a cluster": -1.0}, "spread_in_decades": 5.9}]}]}, "notes": ["ωB97M-V on a cluster gave no energy for the path's end. A closed shell or a doublet on the cluster can't stand for the slab's spin."], "states": {"about": "All of these are r²SCAN+rVV10's, unless a key names another method. An atom's number is its place in the cell, and a bonded neighbour is any atom within about 1.3 times the sum of the covalent radii, which at a saddle can be a mere contact. Energies count from the surface before the step, with any arriving gas far away. An imaginary wavenumber is from DFT's curvature along a direction that the optimiser's model gave, so its size is a lower limit. Stiff vibrations are the harmonic ones above 1300 cm⁻¹, of the atoms around the reacting bonds alone. Bader's charges are left out where their basins were doubtful, and on a slab with covalent bonds between like atoms, where their signs can mislead. Löwdin's are on another scale, and are too positive by the electrons that their orbitals miss, as their mean shows. Atoms' moments are Hirshfeld's. A slab's gap and edges are those of the whole thin slab at its k-points, surface states and underside included, so they aren't the material's own. Those points omit Γ, so they can overstate even the slab's gap, and serve only to compare states. Where a molecule has no bound empty level, its LUMO is a state of its box. The dipole is the whole cell's, and is positive where its positive end is on top.", "in_order": [{"state": "the surface before the step", "is": "a minimum", "energy_eV": 0.0, "lengths_Å": {"H159–H160": 4.0, "Ge11–H159": 1.54, "Ge15–H160": 1.54}, "stiff_vibrations_per_cm": [2047, 2049, 2052, 2057], "bonded_neighbours_Å": {"Ge11": "H159 1.54, Ge23 2.45, Ge27 2.45, Ge12 2.50", "Ge15": "H160 1.54, Ge27 2.45, Ge31 2.45, Ge16 2.50", "H159": "Ge11 1.54", "H160": "Ge15 1.54"}, "loewdin_charges_e": {"Ge11": 0.1, "Ge15": 0.1, "H159": -0.02, "H160": -0.02, "mean of all atoms": 0.03}, "gap_eV": {"r²SCAN+rVV10": 1.78, "HSE06-D3(BJ)": 2.17}, "band_edges_from_the_vacuum_eV": {"r²SCAN+rVV10": {"highest_filled": -5.12, "lowest_empty": -3.34}, "HSE06-D3(BJ)": {"highest_filled": -5.29, "lowest_empty": -3.12}}, "dipole_e_Å": 0.2}, {"state": "the path's start", "is": "a minimum", "energy_eV": 0.0, "lengths_Å": {"H159–H160": 4.0, "Ge11–H159": 1.54, "Ge15–H160": 1.54}}, {"state": "the saddle", "is": "a saddle", "energy_eV": 1.66, "lengths_Å": {"H159–H160": 0.91, "Ge11–H159": 1.98, "Ge15–H160": 1.98}, "angles_deg": {"Ge11–H159–H160": 134, "Ge15–H160–H159": 134}, "imaginary_wavenumber_per_cm": 83, "stiff_vibrations_per_cm": [1878, 2045, 2049], "bonded_neighbours_Å": {"Ge11": "Ge27 2.43, Ge23 2.51, Ge12 2.52", "Ge15": "Ge27 2.43, Ge31 2.51, Ge16 2.52", "H159": "H160 0.91", "H160": "H159 0.91"}, "loewdin_charges_e": {"Ge11": 0.03, "Ge15": 0.03, "H159": 0.01, "H160": 0.01, "mean of all atoms": 0.03}, "gap_eV": {"r²SCAN+rVV10": 1.22, "HSE06-D3(BJ)": 1.55}, "dipole_e_Å": 0.15}, {"state": "the path's end", "is": "a minimum", "energy_eV": 1.6, "lengths_Å": {"H159–H160": 0.75, "Ge11–H159": 3.05, "Ge15–H160": 3.07}, "stiff_vibrations_per_cm": [2044, 2048, 4317], "bonded_neighbours_Å": {"Ge11": "Ge27 2.45, Ge23 2.46, Ge12 2.52", "Ge15": "Ge27 2.45, Ge31 2.46, Ge16 2.52", "H159": "H160 0.75", "H160": "H159 0.75"}, "loewdin_charges_e": {"Ge11": 0.01, "Ge15": 0.01, "H159": 0.03, "H160": 0.03, "mean of all atoms": 0.03}, "moments_muB": {"cell": 0.0, "Ge15": 0.47, "Ge11": -0.47}, "gap_eV": {"r²SCAN+rVV10": 0.91, "HSE06-D3(BJ)": 1.23}, "dipole_e_Å": 0.15}, {"state": "the surface after the step", "is": "a minimum", "stiff_vibrations_per_cm": [2024, 2050], "bonded_neighbours_Å": {"Ge11": "Ge27 2.51, Ge23 2.52, Ge12 2.58", "Ge15": "Ge27 2.42, Ge31 2.43, Ge16 2.51"}, "loewdin_charges_e": {"Ge11": -0.1, "Ge15": 0.18, "mean of all atoms": 0.03}, "gap_eV": {"r²SCAN+rVV10": 0.87, "HSE06-D3(BJ)": 1.2}, "band_edges_from_the_vacuum_eV": {"r²SCAN+rVV10": {"highest_filled": -5.06, "lowest_empty": -4.19}, "HSE06-D3(BJ)": {"highest_filled": -5.19, "lowest_empty": -3.99}}, "dipole_e_Å": 0.12}, {"state": "the leaving gas", "is": "a molecule of H₂", "lengths_Å": {"H159–H160": 0.74}, "stiff_vibrations_per_cm": [4430], "bonded_neighbours_Å": {"H159": "H160 0.74", "H160": "H159 0.74"}, "loewdin_charges_e": {"H159": 0.04, "H160": 0.04, "mean of all atoms": 0.04}, "homo_lumo_gap_eV": {"r²SCAN+rVV10": 10.91, "HSE06-D3(BJ)": 11.49}}]}, "structures": {"about": "Positions in Å of the reacting groups and the atoms that hold them, with the vacuum along +z. The slab is periodic in its plane, so two bonded atoms may be printed a cell apart. The minima and saddles are r²SCAN+rVV10's.", "the path's start": "Ge11 8.75 8.00 15.33; Ge12 11.25 8.00 15.33; Ge15 8.75 12.00 15.33; Ge16 11.25 12.00 15.33; Ge23 8.12 6.00 14.07; Ge27 8.12 10.00 14.07; Ge31 8.12 14.00 14.07; H159 8.22 8.00 16.77; H160 8.22 12.00 16.77", "the saddle": "Ge11 8.74 8.16 15.35; Ge12 11.25 8.04 15.32; Ge15 8.74 11.84 15.34; Ge16 11.25 11.97 15.32; Ge23 8.09 6.04 14.17; Ge27 8.15 10.00 13.87; Ge31 8.10 13.96 14.17; H159 8.45 9.55 16.74; H160 8.45 10.46 16.74", "the path's end": "Ge11 8.74 8.00 15.35; Ge12 11.26 8.00 15.33; Ge15 8.73 12.01 15.37; Ge16 11.25 12.01 15.34; Ge23 8.11 6.00 14.07; Ge27 8.10 10.00 14.10; Ge31 8.11 14.00 14.07; H159 8.63 9.57 17.96; H160 8.62 10.32 17.93"}, "run_times": ["relaxations with the learned potential PET-MAD and D3(BJ) (160 atoms): 28 s on 8 vCPUs (AMD EPYC).", "search for the step's paths with the learned potential PET-MAD and D3(BJ) (160 atoms): 719 s on 16 vCPUs (AMD EPYC).", "r²SCAN+rVV10 relaxation in our DFT code, with the learned potential PET-MAD choosing the steps, 6 runs (158 to 160 atoms): 81 to 704 s each on 16 vCPUs (AMD EPYC, Intel Xeon).", "r²SCAN+rVV10 single point in our DFT code, with a search for lower electronic states, 9 runs (158 to 160 atoms): 214 to 557 s each on 16 vCPUs (AMD EPYC).", "r²SCAN+rVV10 search for saddles and their ends in our DFT code, with the learned potential PET-MAD choosing the steps (160 atoms): 1,975 s on 16 vCPUs (AMD EPYC).", "r²SCAN+rVV10 relaxation of a molecule in our DFT code, with the learned potential PET-MAD choosing the steps (2 atoms): 15 s on 8 vCPUs (AMD EPYC).", "r²SCAN+rVV10 single point of a molecule in our DFT code, with a search for lower electronic states (2 atoms): 20 s on 8 vCPUs (AMD EPYC).", "rev-vdW-DF2 single point of a molecule in our DFT code, with a search for lower electronic states (2 atoms): 8 s on 8 vCPUs (AMD EPYC).", "RPBE single point of a molecule in our DFT code, with a search for lower electronic states (2 atoms): 6 s on 8 vCPUs (AMD EPYC).", "HSE06-D3(BJ) single point of a molecule in our DFT code, with a search for lower electronic states (2 atoms): 9 s on 8 vCPUs (AMD EPYC).", "rev-vdW-DF2 single point in our DFT code, with a search for lower electronic states (160 atoms): 124 s on 16 vCPUs (AMD EPYC).", "RPBE single point in our DFT code, with a search for lower electronic states (160 atoms): 104 s on 16 vCPUs (AMD EPYC).", "HSE06-D3(BJ) single point in our DFT code, with a search for lower electronic states (160 atoms): 36 s on one H200.", "rev-vdW-DF2 single points on 3 structures in our DFT code, with a search for lower electronic states (160 atoms): 517 s on 16 vCPUs (AMD EPYC).", "RPBE single points on 3 structures in our DFT code, with a search for lower electronic states (160 atoms): 503 s on 16 vCPUs (AMD EPYC).", "HSE06-D3(BJ) single points on 3 structures in our DFT code, with a search for lower electronic states (160 atoms): 95 s on one H200.", "r²SCAN+rVV10 force constants by finite differences in our DFT code, 4 runs (158 to 160 atoms): 992 to 5,727 s each on 16 vCPUs (AMD EPYC).", "r²SCAN+rVV10 force constants by finite differences in our DFT code (2 atoms): 20 s on 8 vCPUs (AMD EPYC).", "single points of a molecule or a capped cluster in HSE06-D3(BJ), ωB97M-V, r²SCAN+rVV10, in a triple-zeta basis, in our DFT code, 4 runs (2 to 25 atoms): 4 to 48 s each on 8 vCPUs (AMD EPYC)."]}